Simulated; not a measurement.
{"formula": "Zr2Pd3In", "space_group": "P-3m1", "property": "electric field gradients and quadrupole couplings", "method": {"name": "r²SCAN", "program": "our DFT code", "known_error": "In our tests on 74 crystals, 83 quadrupole couplings of various elements lay typically 10% from the measured ones, and within 25% four times in five, though small ones can be far off."}, "notes": ["The gradients are for atoms at rest. Vzz is the tensor's principal value of largest size. A coupling is the size of eQVzz/h, for the isotope's tabulated quadrupole moment Q (Stone, IAEA, INDC(NDS)-0833, 2021). A site's number counts its element's sites in the structure's order.", "Spin–orbit coupling is left out, which can move the gradients at and beside In. In our tests it moved some heavy elements' by next to nothing, and Bi's in Bi₂Se₃ by over half."], "caution": "Some of these results are doubtful; see the notes after them.", "structure": {"cell": {"a": 4.679, "c": 11.578}, "sites": [["Zr", "1a", 0, 0, 0], ["Zr", "1b", 0, 0, 0.5], ["Zr", "2d", "1/3", "2/3", 0.1807], ["Pd", "2c", 0, 0, 0.2404], ["Pd", "2d", "1/3", "2/3", 0.4273], ["Pd", "2d", "1/3", "2/3", 0.939], ["In", "2d", "1/3", "2/3", 0.6681]], "relaxed_in": "r²SCAN", "starting_structure": "a calculated one from the Alexandria database"}, "values": {"sites": {"Zr1": {"Vzz_1e21_V_per_m2": 1.65, "asymmetry": 0.0, "isotope": "91Zr", "quadrupole_coupling_size_MHz": 7.03, "highest_NQR_line_MHz": 2.11}, "Zr2": {"Vzz_1e21_V_per_m2": 6.31, "asymmetry": 0.0, "isotope": "91Zr", "quadrupole_coupling_size_MHz": 26.8, "highest_NQR_line_MHz": 8.05}, "Zr3": {"Vzz_1e21_V_per_m2": -3.37, "asymmetry": 0.0, "isotope": "91Zr", "quadrupole_coupling_size_MHz": 14.4, "highest_NQR_line_MHz": 4.31}, "Pd1": {"Vzz_1e21_V_per_m2": null}, "Pd2": {"Vzz_1e21_V_per_m2": -1.26, "asymmetry": 0.0, "isotope": "105Pd", "quadrupole_coupling_size_MHz": 20.0, "highest_NQR_line_MHz": 6.01}, "Pd3": {"Vzz_1e21_V_per_m2": 2.23, "asymmetry": 0.0, "isotope": "105Pd", "quadrupole_coupling_size_MHz": 35.7, "highest_NQR_line_MHz": 10.7}, "In": {"Vzz_1e21_V_per_m2": -0.33, "asymmetry": 0.0, "Vzz_axis": "along c (towards a neighbouring Pd)", "isotope": "115In", "quadrupole_coupling_size_MHz": 6.07, "highest_NQR_line_MHz": 1.01}}}, "ground_state": {"method": "r²SCAN", "program": "our DFT code", "energy_above_hull_meV_per_atom": 62, "magnetic_order": "none"}, "notes_on_the_results": {"notes": ["In 10²¹ V/m², Vzz comes out as −0.14 (asymmetry 0.00) at Pd1. That isn't given as a value, since it changes much with the k-points.", "At In, a coarser mesh of k-points changes the gradient by 6%.", "By Löwdin's projections, In's p orbital along the axis of Vzz holds 0.88 electrons, and the two across it 0.87 each on average. These counts move charge from anions to cations, so they compare only between sites with like neighbours, and to about 0.03 electron. In our tests an imbalance of under 0.2 electron followed the gradient poorly.", "The gradient at Pd2 and Pd3 is what is left of large parts that cancel. In our repeats of gradients over 0.3 × 10²¹ V/m² that passed our other checks, our DFT code's and VASP's sizes differed by over a quarter at 3 of 36 sites of Pd and 12 of 55 of Pt.", "At Zr1, Zr2, Zr3, Pd2 and Pd3, a coarser mesh of k-points may change the gradient by up to a quarter, or by 0.04 × 10²¹ V/m² where it is small."]}, "run_times": {"this_property": ["Our DFT code, r²SCAN single point with electric field gradients (12 atoms, 1,125 k-points): 31 s on 16 vCPUs (Intel Xeon).", "Our DFT code, r²SCAN single point with electric field gradients (12 atoms, 540 k-points): 15 s on 4 vCPUs (AMD EPYC).", "Our DFT code, r²SCAN single point (12 atoms, 540 k-points): 22 s on 4 vCPUs (AMD EPYC).", "Together these used 11 vCPU-minutes."]}}